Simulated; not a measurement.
{"formula": "YSc2As3", "space_group": "P-3m1", "property": "band gap", "method": {"name": "HSE06, without phonons or spin–orbit coupling", "program": "dft", "known_error": "In our tests HSE06 closed several narrow gaps, of up to 0.3 eV, and an optical one of 0.75 eV. A zero can also be false where the real crystal has a lower symmetry."}, "values": {"band_gap_eV": 0.0}, "structure": {"cell": {"a": 3.958, "c": 9.682}, "sites": [["Y", "1a", 0, 0, 0], ["Sc", "2d", "1/3", "2/3", 0.3393], ["As", "1b", 0, 0, 0.5], ["As", "2d", "1/3", "2/3", 0.82]], "relaxed_in": "r²SCAN", "starting_structure": "a calculated one from the Open Quantum Materials Database"}, "ground_state": {"method": "r²SCAN", "program": "dft", "energy_above_hull_meV_per_atom": 16, "band_gap_eV": 0.0, "magnetic_order": "none"}, "run_times": {"this_property": ["HSE06 single point with band energies (6 atoms, 144 k-points, bands at 1 k-point): 15 s on 16 vCPUs (AMD EPYC)."]}}